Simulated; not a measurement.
{"formula": "Mn5(HAsO4)2(AsO4)2·10H2O", "space_group": "P-1", "property": "a calculation that gave no result", "of": {"calculation": "Bader's analysis"}, "method": {"name": "Bader's analysis, for the crystal as relaxed in r²SCAN+U (U = 1.7 eV on Mn)", "program": "dft"}, "notes": ["The remaining notes are on the crystal's structure and ground state.", "In our tests on oxides of divalent Mn or Ni, the gap in r²SCAN with a U was mostly too narrow, by up to 1.8 eV.", "r²SCAN+U can choose the wrong magnetic order, or give one to a crystal that really has none."], "caution": "The crystal's structure or ground state is in some doubt; see the notes after the results.", "structure": {"cell": {"a": 6.781, "b": 7.882, "c": 10.698, "alpha": 81.27, "beta": 81.46, "gamma": 84.21}, "sites": [["Mn", "1a", 0, 0, 0], ["Mn", "2i", 0.1086, 0.6373, 0.5687], ["Mn", "2i", 0.3999, 0.9171, 0.406], ["H", "2i", 0.1062, 0.339, 0.7679], ["H", "2i", 0.0979, 0.4659, 0.1309], ["H", "2i", 0.1272, 0.7614, 0.8522], ["H", "2i", 0.1902, 0.652, 0.979], ["H", "2i", 0.2078, 0.1897, 0.2954], ["H", "2i", 0.2621, 0.472, 0.7746], ["H", "2i", 0.2666, 0.2117, 0.0624], ["H", "2i", 0.3275, 0.4727, 0.1209], ["H", "2i", 0.3562, 0.0199, 0.0996], ["H", "2i", 0.3742, 0.1311, 0.8151], ["H", "2i", 0.4708, 0.727, 0.2156], ["As", "2i", 0.0792, 0.0388, 0.6663], ["As", "2i", 0.4016, 0.3763, 0.3627], ["O", "2i", 0.0227, 0.8291, 0.7013], ["O", "2i", 0.0948, 0.1195, 0.8019], ["O", "2i", 0.1036, 0.8475, 0.4105], ["O", "2i", 0.1248, 0.464, 0.7563], ["O", "2i", 0.167, 0.7695, 0.9351], ["O", "2i", 0.1801, 0.4428, 0.4403], ["O", "2i", 0.2221, 0.4496, 0.073], ["O", "2i", 0.271, 0.0934, 0.0443], ["O", "2i", 0.302, 0.0494, 0.572], ["O", "2i", 0.3555, 0.189, 0.3036], ["O", "2i", 0.4217, 0.6816, 0.5412], ["O", "2i", 0.4842, 0.8518, 0.2136], ["O", "2i", 0.4826, 0.5116, 0.2335]], "relaxed_in": "r²SCAN+U (U = 1.7 eV on Mn)", "starting_structure": "a measured one from the Crystallography Open Database"}, "ground_state": {"method": "r²SCAN+U", "program": "dft", "energy_above_hull_meV_per_atom": 1, "magnetic_order": "ferrimagnetic", "kind_of_order_is_decided_in_this_method": false}, "notes_on_the_results": {"notes": ["The DFT code has no result, since this run didn't finish.", "The remaining notes are on the crystal's structure and ground state.", "The magnetic order is undecided, since the lowest states are too close to rank with confidence.", "The gap depends on the order: in r²SCAN+U and on the same k-points, another state, with opposed spins and no net moment, has a gap that is 0.14 eV wider."]}, "run_times": {"this_calculation": ["r²SCAN+U single point with Bader charges, stopped by an error, 2 runs (57 atoms, 96 k-points, spin-polarised): 7.4 to 8.5 min each on 16 vCPUs (AMD EPYC).", "r²SCAN+U single point with Bader charges, stopped by an error (57 atoms, 96 k-points, spin-polarised): 18 min on 32 vCPUs (AMD EPYC).", "Together these used 14 vCPU-hours."]}}